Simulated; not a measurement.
{"material": "amorphous SiO₂/largely crystalline HfO₂ with an oxide layer of 50% Bi and 50% Ge", "family": "dipole layers between amorphous silica and largely crystalline hafnia", "design": {"dopant": "Ge", "codopant": "Bi", "share": 50}, "added_cations_1e14_per_cm2": {"Bi": 3.63, "Ge": 3.63}, "method": "Learned potentials made this structure. NEP89 quenched the two films, and PET-MAD relaxed them, and then, with every mass set to 25 u, melted the middle of the stack at 5000 K, held it at 3200 K for 4.5 ps, cooled it to 1400 K in 9 ps and then to 100 K, and relaxed it. r²SCAN at 500 eV (PAW, Γ point, dipole correction) then relaxed it for up to 12 steps, towards 0.12 eV/Å. Atoms tagged 0 stayed where the potentials put them, and those tagged 2 moved as one body. The undoped stacks' and crystalline oxides' values were calculated beforehand in the DFT code, with the same PAW files. A threshold shift is the vacuum step of a blank, which is the same stack with a layer of HfO₂, less this stack's.", "check_against_measurements": "This method missed its check: for six elements, differences between mean shifts were 0.32 V off, where 0.25 was allowed and predicting no change gives 0.44. That supports a large change's direction, and not its size. The other quantities are unchecked. No measured shift was compared for Bi. No measured shift was compared for Ge.", "limits": "There is no silicon channel, gate metal or fixed charge, and the layer was put at the interface by hand. The potentials have no explicit long-range electrostatics. PET-MAD's energies favour large dipoles more than r²SCAN's do, so it probably exaggerates differences between layers. The slab's free faces can set its gap. The melt's height is fixed by an assumed volume for each oxide, which the added thickness mostly repeats.", "note": "This is one small glass. Its step scatters from glass to glass by 0.6 to 1.2 V, depending on the layer, so only the mean of many is a prediction. A state's shares are as the DFT code divides it among the atoms, and another division would give other shares.", "zero_of_the_shifts": "The blank only adds HfO₂ to HfO₂, which should shift nothing, yet its vacuum step lies 0.26 ± 0.05 V from that of the stack with no layer, for an unknown cause. So the zero of these shifts is unsure by about that much, and those from the blank were mostly more negative than the measured ones.", "threshold_shift_of_all_cells_V": {"mean": -0.493, "standard_error": 0.067, "cells": 128, "mean_from_the_stack_with_no_layer": -0.228}, "r2SCAN": {"vacuum_step_hafnia_less_silica_eV": -1.125, "slab_gap_eV": 3.487, "highest_filled_state_shares": {"O": 0.96, "Si": 0.0, "Hf": 0.04, "Ge": 0.0, "Bi": 0.0}, "lowest_empty_state_shares": {"O": 0.41, "Si": 0.01, "Hf": 0.05, "Ge": 0.03, "Bi": 0.51}, "threshold_shift_V": -0.482, "largest_force_left_eV_per_angstrom": 0.109, "dopants": {"Bi": {"effective_coordination_number": 3.97, "oxygen_bond_angstrom": 2.207, "share_of_its_oxygens_on_Si": 0.19, "share_of_its_oxygens_on_Hf": 0.75}, "Ge": {"effective_coordination_number": 4.02, "oxygen_bond_angstrom": 1.779, "share_of_its_oxygens_on_Si": 0.06, "share_of_its_oxygens_on_Hf": 0.75}}, "Si_O_Si_bridges": 42, "oxygens_on_one_Si": 12, "O_O_bonds": 0}, "structure_from_the_learned_potentials": {"cell_angstrom": [10.5, 10.5, 29.0], "elements": "O O O Si O Si O Si O O O Si Si O Si O Si O O Si O O O Si Si O O O Si Si O Si O Si O Si O Si O Si O O Si O Si O O O O Si O O O O O O O O O O Si O Si O Si O O O O O Si O Hf Hf O Hf O O O O O O Hf O Hf Hf O Hf O Hf O O O O O Hf Hf Hf O O Hf O Hf O O O O Hf Hf O O O Hf O O O Hf O O Hf O O O Hf O O O O O O Hf O Hf O O O Hf O O Hf O O Hf O O Ge O Ge O O O Bi O O O O O Bi Bi Ge O Ge Bi O O O", "tags": "1110100110100011111010010000001110010101011001001011010100111100100011102221121221221211112211121112121211212121221211222122212121112122121212211111111111111111111111", "positions_angstrom": [[2.401, 5.908, 9.81], [3.985, 2.088, 11.693], [4.317, 0.386, 9.654], [3.048, 6.274, 8.369], [5.968, 6.177, 9.899], [3.704, 4.766, 5.903], [3.866, 1.414, 7.414], [4.252, 0.55, 11.278], [4.421, 4.696, 15.973], [5.513, 8.206, 5.289], [7.889, 6.992, 15.605], [8.765, 9.824, 6.221], [5.03, 0.634, 8.231], [2.208, 0.648, 5.465], [2.155, 8.931, 11.584], [2.91, 3.435, 17.815], [5.673, 7.412, 8.911], [8.046, 9.789, 11.223], [8.513, 1.524, 9.751], [8.962, 6.721, 6.413], [3.81, 2.011, 15.917], [8.94, 5.704, 7.692], [10.147, 10.12, 5.377], [2.563, 5.996, 11.429], [7.987, 1.631, 8.208], [7.657, 6.452, 5.442], [0.04, 3.918, 8.85], [5.44, 9.821, 7.339], [5.764, 9.775, 5.732], [8.961, 4.293, 8.489], [1.38, 1.014, 14.468], [6.557, 9.221, 11.261], [1.088, 1.367, 9.195], [3.611, 1.467, 5.813], [2.461, 5.691, 5.3], [4.194, 3.366, 16.828], [8.666, 0.412, 7.411], [9.14, 0.249, 10.569], [1.766, 6.825, 7.547], [0.917, 10.235, 9.035], [6.324, 6.992, 7.486], [8.022, 4.454, 9.816], [3.932, 3.481, 10.856], [6.371, 1.542, 8.281], [6.106, 6.777, 5.881], [9.116, 7.412, 12.952], [8.414, 3.063, 7.559], [5.112, 5.533, 5.477], [1.808, 9.291, 10.034], [1.471, 6.856, 5.938], [6.17, 8.714, 9.743], [9.922, 9.845, 9.488], [4.819, 0.511, 5.137], [3.615, 4.795, 11.784], [8.879, 8.308, 6.818], [5.488, 3.72, 10.382], [3.632, 4.993, 7.524], [3.628, 3.132, 5.491], [3.035, 7.546, 11.706], [0.694, 3.155, 11.25], [10.193, 8.393, 13.664], [7.092, 5.243, 12.104], [1.202, 9.896, 5.883], [1.726, 8.403, 5.404], [6.616, 4.883, 10.59], [1.096, 9.805, 7.488], [4.09, 7.516, 8.567], [7.354, 10.024, 5.405], [5.672, 10.484, 11.763], [2.762, 3.281, 9.708], [1.138, 2.923, 9.72], [10.402, 6.494, 5.671], [4.172, 9.385, 23.429], [9.428, 9.38, 23.441], [5.318, 0.632, 23.863], [0.906, 9.43, 19.394], [0.297, 2.356, 18.942], [0.392, 2.38, 22.045], [4.599, 6.892, 19.975], [5.644, 5.884, 22.044], [5.314, 4.135, 23.858], [6.703, 0.731, 20.218], [4.168, 5.882, 23.429], [8.174, 2.38, 21.858], [9.397, 7.746, 16.794], [1.509, 0.632, 22.327], [7.109, 3.998, 20.244], [9.164, 2.759, 19.957], [7.096, 7.707, 20.225], [7.872, 5.921, 19.661], [0.395, 9.382, 22.046], [8.169, 5.884, 21.858], [5.539, 6.868, 14.563], [9.573, 4.691, 19.716], [4.168, 1.403, 19.123], [1.504, 7.631, 22.323], [5.887, 2.528, 19.428], [2.348, 2.445, 19.479], [4.716, 7.19, 17.037], [2.878, 0.637, 23.802], [7.305, 6.741, 13.47], [0.071, 7.627, 23.856], [0.62, 5.92, 19.078], [5.314, 7.633, 23.86], [0.171, 7.677, 15.057], [0.289, 9.107, 17.535], [8.132, 0.633, 23.82], [6.191, 5.715, 16.208], [4.169, 2.382, 23.431], [1.694, 0.59, 20.205], [2.917, 5.879, 21.84], [4.455, 9.793, 15.852], [1.505, 4.13, 22.324], [2.923, 9.393, 21.841], [9.035, 2.011, 15.364], [5.649, 9.385, 22.05], [3.92, 0.099, 17.58], [8.123, 9.363, 17.536], [2.874, 4.134, 23.797], [9.426, 2.378, 23.441], [0.389, 5.879, 22.041], [1.082, 7.606, 20.187], [8.129, 7.633, 23.814], [6.76, 4.133, 22.34], [0.071, 4.129, 23.859], [1.082, 3.328, 15.773], [2.922, 2.38, 21.84], [1.705, 4.317, 20.222], [2.875, 7.634, 23.792], [9.498, 10.359, 19.577], [7.514, 9.519, 19.486], [9.003, 2.875, 13.011], [9.423, 5.878, 23.44], [5.464, 9.371, 18.614], [8.128, 4.132, 23.814], [8.178, 9.39, 21.859], [10.082, 1.105, 13.658], [0.075, 0.629, 23.861], [0.201, 5.978, 17.08], [6.764, 0.634, 22.344], [0.927, 8.766, 12.637], [5.648, 2.382, 22.05], [6.759, 7.633, 22.341], [4.342, 3.93, 20.035], [2.941, 9.008, 18.418], [4.394, 7.94, 18.618], [9.85, 4.896, 14.326], [8.66, 3.56, 14.626], [1.989, 0.85, 17.323], [2.594, 6.067, 18.639], [8.013, 2.141, 18.519], [9.918, 4.686, 11.916], [10.123, 0.706, 11.745], [6.431, 8.058, 12.343], [6.889, 5.686, 18.016], [7.21, 4.439, 14.954], [5.614, 3.009, 17.534], [1.198, 5.396, 15.291], [9.499, 0.733, 17.456], [3.494, 5.457, 20.028], [3.117, 10.158, 12.02], [2.012, 1.872, 15.846], [3.871, 7.961, 15.21], [1.257, 5.764, 12.344], [9.309, 7.089, 18.779], [9.491, 9.79, 14.162]]}, "structure_after_r2SCAN": {"cell_angstrom": [10.5, 10.5, 29.0], "elements": "O O O Si O Si O Si O O O Si Si O Si O Si O O Si O O O Si Si O O O Si Si O Si O Si O Si O Si O Si O O Si O Si O O O O Si O O O O O O O O O O Si O Si O Si O O O O O Si O Hf Hf O Hf O O O O O O Hf O Hf Hf O Hf O Hf O O O O O Hf Hf Hf O O Hf O Hf O O O O Hf Hf O O O Hf O O O Hf O O Hf O O O Hf O O O O O O Hf O Hf O O O Hf O O Hf O O Hf O O Ge O Ge O O O Bi O O O O O Bi Bi Ge O Ge Bi O O O", "tags": "1110100110100011111010010000001110010101011001001011010100111100100011102221121221221211112211121112121211212121221211222122212121112122121212211111111111111111111111", "positions_angstrom": [[2.392, 5.887, 9.797], [3.964, 2.065, 11.67], [4.315, 0.368, 9.646], [3.048, 6.274, 8.369], [5.935, 6.156, 9.882], [3.704, 4.766, 5.903], [3.866, 1.414, 7.414], [4.257, 0.53, 11.268], [4.403, 4.462, 15.683], [5.513, 8.206, 5.289], [7.842, 6.844, 15.397], [8.765, 9.824, 6.221], [5.03, 0.634, 8.231], [2.208, 0.648, 5.465], [2.179, 8.897, 11.532], [2.887, 3.211, 17.497], [5.671, 7.406, 8.905], [8.057, 9.799, 11.201], [8.532, 1.512, 9.739], [8.962, 6.721, 6.413], [3.744, 1.788, 15.608], [8.94, 5.704, 7.692], [10.147, 10.12, 5.377], [2.563, 5.96, 11.411], [7.987, 1.631, 8.208], [7.657, 6.452, 5.442], [0.04, 3.918, 8.85], [5.44, 9.821, 7.339], [5.764, 9.775, 5.732], [8.961, 4.293, 8.489], [1.27, 0.744, 14.39], [6.57, 9.23, 11.224], [1.078, 1.35, 9.174], [3.611, 1.467, 5.813], [2.461, 5.691, 5.3], [4.176, 3.122, 16.518], [8.666, 0.412, 7.411], [9.162, 0.224, 10.521], [1.766, 6.825, 7.547], [0.922, 10.22, 9.025], [6.324, 6.992, 7.486], [7.986, 4.43, 9.773], [3.914, 3.447, 10.819], [6.371, 1.542, 8.281], [6.106, 6.777, 5.881], [9.125, 7.29, 12.751], [8.414, 3.063, 7.559], [5.112, 5.533, 5.477], [1.839, 9.275, 9.991], [1.471, 6.856, 5.938], [6.191, 8.713, 9.712], [9.928, 9.799, 9.45], [4.819, 0.511, 5.137], [3.613, 4.757, 11.756], [8.879, 8.308, 6.818], [5.455, 3.679, 10.309], [3.632, 4.993, 7.524], [3.628, 3.132, 5.491], [3.057, 7.507, 11.689], [0.757, 3.12, 11.242], [10.18, 8.261, 13.505], [7.068, 5.153, 12.033], [1.202, 9.896, 5.883], [1.726, 8.403, 5.404], [6.577, 4.836, 10.528], [1.096, 9.805, 7.488], [4.09, 7.516, 8.567], [7.354, 10.024, 5.405], [5.69, 10.49, 11.744], [2.766, 3.259, 9.657], [1.145, 2.901, 9.699], [10.402, 6.494, 5.671], [4.129, 9.165, 23.138], [9.386, 9.16, 23.15], [5.276, 0.412, 23.572], [0.875, 9.231, 19.124], [0.251, 2.162, 18.653], [0.35, 2.16, 21.754], [4.524, 6.676, 19.687], [5.601, 5.664, 21.753], [5.272, 3.915, 23.568], [6.661, 0.503, 19.931], [4.125, 5.661, 23.138], [8.132, 2.16, 21.567], [9.379, 7.558, 16.562], [1.467, 0.412, 22.036], [7.071, 3.773, 19.96], [9.135, 2.528, 19.681], [7.039, 7.482, 19.946], [7.816, 5.697, 19.387], [0.352, 9.162, 21.755], [8.127, 5.664, 21.567], [5.482, 6.731, 14.333], [9.523, 4.466, 19.437], [4.14, 1.177, 18.891], [1.462, 7.411, 22.032], [5.854, 2.305, 19.144], [2.308, 2.203, 19.163], [4.579, 6.988, 16.745], [2.836, 0.417, 23.511], [7.301, 6.674, 13.331], [0.029, 7.406, 23.566], [0.563, 5.701, 18.828], [5.271, 7.412, 23.569], [0.176, 7.496, 14.86], [0.244, 8.92, 17.278], [8.09, 0.412, 23.529], [6.092, 5.565, 15.974], [4.126, 2.161, 23.14], [1.642, 0.384, 19.937], [2.875, 5.658, 21.549], [4.373, 9.6, 15.57], [1.463, 3.91, 22.033], [2.881, 9.173, 21.55], [8.88, 1.872, 15.155], [5.607, 9.165, 21.759], [3.93, -0.103, 17.322], [8.084, 9.167, 17.274], [2.832, 3.913, 23.506], [9.384, 2.158, 23.15], [0.347, 5.659, 21.75], [1.03, 7.401, 19.902], [8.086, 7.412, 23.524], [6.717, 3.912, 22.049], [0.029, 3.909, 23.568], [0.985, 3.108, 15.521], [2.879, 2.16, 21.55], [1.68, 4.093, 19.928], [2.833, 7.414, 23.501], [9.453, 10.174, 19.298], [7.472, 9.292, 19.221], [8.939, 2.754, 12.799], [9.381, 5.658, 23.149], [5.427, 9.136, 18.322], [8.086, 3.911, 23.523], [8.136, 9.17, 21.568], [9.995, 0.956, 13.57], [0.033, 0.409, 23.57], [0.136, 5.762, 16.839], [6.721, 0.413, 22.053], [0.92, 8.707, 12.531], [5.606, 2.162, 21.76], [6.716, 7.413, 22.05], [4.315, 3.72, 19.715], [2.893, 8.831, 18.158], [4.312, 7.725, 18.335], [9.795, 4.738, 14.153], [8.554, 3.417, 14.396], [1.991, 0.687, 17.193], [2.525, 5.849, 18.343], [7.977, 1.917, 18.246], [9.906, 4.615, 11.825], [10.196, 0.642, 11.661], [6.437, 8.051, 12.276], [6.768, 5.473, 17.782], [7.136, 4.317, 14.746], [5.573, 2.695, 17.228], [1.178, 5.183, 15.091], [9.425, 0.523, 17.189], [3.436, 5.228, 19.726], [3.141, 10.108, 12.004], [1.951, 1.679, 15.692], [3.78, 7.795, 14.883], [1.25, 5.723, 12.313], [9.248, 6.877, 18.523], [9.424, 9.62, 14.041]]}, "run_times": ["melt and quench of 2 cells with the learned potential PET-MAD, 64 runs (166 atoms): 2,166 to 7,622 s each on 4 vCPUs (AMD EPYC, Intel Xeon).", "r²SCAN relaxation, 128 runs (166 atoms): 136 to 1,329 s each on 16 vCPUs (AMD EPYC, Intel Xeon).", "HSE06 single point, 4 runs (166 atoms): 404 to 640 s each on 16 vCPUs (AMD EPYC, Intel Xeon)."]}